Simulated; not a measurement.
{"material": "Hf0.5Zr0.5O2 with Sc on 6.25% of the cation sites and H on 3.12% of the anion sites, stress-free", "wanted": "its permittivity, stiffness and piezoelectric constants", "series": ["Hf0.5Zr0.5O2 with 2 Sc on cation sites and 2 X on anion sites, in a cell of 32 formula units, stress-free: the element X changes", "Hf0.5Zr0.5O2 with 2 X on cation sites and 2 H on anion sites, in a cell of 32 formula units, stress-free: the element X changes", "Hf0.5Zr0.5O2 with n Sc on cation sites and n H on anion sites, in a cell of 32 formula units, stress-free: the number n changes", "Fluorite oxides with 2 Sc on cation sites and 2 H on anion sites, in a cell of 32 formula units, stress-free: the host changes"], "method": "Plane-wave PAW DFT in our DFT code, at 0 K, in a neutral periodic cell of 32 formula units, Hf15Zr15Sc2O62H2, with a smooth cutoff centred at 570 eV (510 in HSE06). Structures were searched with the learned potential PET-MAD, and relaxed on the forces of r²SCAN+rVV10. The cations are in one fixed quasi-random arrangement. Vacancies and guest anions are on the lowest sites that a search of each stress-free phase found. The search for the tetragonal phase leans against forms in which Hf and Zr lose their eighth bond, so such a form can lie lower. The cell's edges are relaxed and its angles held, but for the monoclinic one. Values in r²SCAN, PBEsol, LDA and HSE06 are each relaxed again in that functional, on its own lattice. Gaps are between the last filled and the first empty level on four k-points that include Γ, after a search for lower electronic states. Optical permittivities and Born charges are by perturbation theory, on k-points that our DFT code refines. The ions' harmonic response, the stiffness and the Berry phases are by finite differences on the k-point (¼, ¼, ¼), and in HSE06 on those four points.", "definitions": "Permittivities are relative and at fixed strain, stiffnesses are at fixed field, and piezoelectric constants are the proper ones. All are those of one domain, with no part from moving walls, hopping defects or a change of phase. Axes 1, 2 and 3 are x, y and z, which lie along or near each cell's a, b and c. In the polar phase a is the long axis, and c points along the polarisation as counted from the fluorite structure. The tetragonal phase has a cell like the fluorite's, and its fourfold axis is that of its largest shift, which is usually a. d33f is along c, with the plane across it clamped. A mean is a third of the trace. The effective polar frequency is that at which one vibration with all the Born charges' strength would give the ions' part of the permittivity. The shifts are means along axis 3, for a field or a strain along it, and linearity is tested only there. Coordinations are Hoppe's effective ones.", "known_errors": ["Mean errors of r²SCAN+rVV10 against measurements at room temperature, with marks that were set beforehand: monoclinic and polar fluorites' static permittivity, 17% on 4 values (mark 25%); bulk yttria-stabilised zirconia's static permittivity, 21% on 4 values (mark 20%) and 44% on 1 change with doping, which misses; doped tetragonal and cubic films' static permittivity, 41% on 6 values (mark 25%), which misses; yttria-stabilised zirconia's optical permittivity, 9% on 1 value (mark 10%).", "For HfO2 and its alloys alone, the sizes were off by these amounts: static permittivity −31 to +145% (8 values).", "For ZrO2 and its alloys alone, the sizes were off by these amounts: static permittivity −11 to +27% (6 values); optical permittivity +9% (1 value).", "Laboratories differ by up to about half on these permittivities. Stiffnesses, piezoelectric constants, strained films and uncompensated vacancies weren't checked against measurements.", "Against denser k-meshes, in one or two doped cells, the semilocal permittivities, stiffnesses and e33 moved by 0.2% at most, and the shears' e by under 2%, but the one k-point splits tetragonal HfO2's two equal principal values by up to 6%.", "In 16 polar cells VASP, along our DFT code's patterns of shifts, differed on average by 2.9% in the ions' part of ε33, 3.7% in e33 and 0.6% in C33.", "In 3 doped hafnias, the standard deviation between two or three quasi-random arrangements was 0 to 2% in the monoclinic phase's mean static permittivity, 1 to 5% in the polar one's, 18 to 39% in the tetragonal one's and 7 to 43% in e33.", "In 5 doped zirconias, the standard deviation between two or three quasi-random arrangements was 0 to 1% in the monoclinic phase's mean static permittivity, 1 to 10% in the polar one's, 2 to 7% in the tetragonal one's and 3 to 32% in e33."], "phases": {"polar orthorhombic (Pca2₁)": {"mean_static_permittivity": {"r²SCAN+rVV10": 22.5, "r²SCAN": 23.1, "PBEsol": 23.7, "LDA": 22.3, "HSE06": 22.2}, "static_permittivity_11_22_33": {"r²SCAN+rVV10": [19.7, 23.6, 24.1], "r²SCAN": [20.1, 24.5, 24.8], "PBEsol": [20.8, 25.5, 24.9], "LDA": [19.7, 23.9, 23.4], "HSE06": [19.3, 23.4, 23.8]}, "mean_optical_permittivity": {"r²SCAN+rVV10": 4.9, "r²SCAN": 4.88, "PBEsol": 5.33, "LDA": 5.34, "HSE06": 4.55}, "e33_C_per_m2": {"r²SCAN+rVV10": -1.35, "r²SCAN": -1.2, "PBEsol": -1.29, "LDA": -1.47, "HSE06": -1.18}, "e31_C_per_m2": {"r²SCAN+rVV10": -1.46, "r²SCAN": -1.71, "PBEsol": -1.41, "LDA": -1.1, "HSE06": -1.76}, "e32_C_per_m2": {"r²SCAN+rVV10": -1.58, "r²SCAN": -1.57, "PBEsol": -1.5, "LDA": -1.45, "HSE06": -1.51}, "e15_C_per_m2": {"r²SCAN+rVV10": -0.23, "r²SCAN": -0.28, "PBEsol": -0.23, "LDA": -0.16, "HSE06": -0.3}, "e24_C_per_m2": {"r²SCAN+rVV10": 0.6, "r²SCAN": 0.59, "PBEsol": 0.64, "LDA": 0.66, "HSE06": 0.5}, "d33_pm_per_V": {"r²SCAN+rVV10": -2.0, "r²SCAN": -1.4, "PBEsol": -1.9, "LDA": -2.7, "HSE06": -1.3}, "d31_pm_per_V": {"r²SCAN+rVV10": -2.2, "r²SCAN": -3.4, "PBEsol": -2.2, "LDA": -0.9, "HSE06": -3.7}, "d32_pm_per_V": {"r²SCAN+rVV10": -2.5, "r²SCAN": -2.4, "PBEsol": -2.5, "LDA": -2.4, "HSE06": -2.1}, "d15_pm_per_V": {"r²SCAN+rVV10": -2.5, "r²SCAN": -3.3, "PBEsol": -2.7, "LDA": -1.7, "HSE06": -3.5}, "d24_pm_per_V": {"r²SCAN+rVV10": 6.8, "r²SCAN": 6.8, "PBEsol": 7.8, "LDA": 7.6, "HSE06": 5.6}, "d33f_pm_per_V": {"r²SCAN+rVV10": -3.48, "r²SCAN": -3.07, "PBEsol": -3.47, "LDA": -3.8, "HSE06": -2.94}, "C11_C22_C33_GPa": {"r²SCAN+rVV10": [385, 391, 388], "r²SCAN": [365, 390, 390], "PBEsol": [370, 376, 373], "LDA": [406, 394, 386], "HSE06": [361, 400, 400]}, "C23_C13_C12_GPa": {"r²SCAN+rVV10": [129, 114, 148], "r²SCAN": [128, 106, 138], "PBEsol": [126, 114, 145], "LDA": [135, 130, 164], "HSE06": [129, 103, 136]}, "C44_C55_C66_GPa": {"r²SCAN+rVV10": [88, 91, 127], "r²SCAN": [87, 85, 122], "PBEsol": [82, 85, 120], "LDA": [86, 94, 129], "HSE06": [90, 85, 122]}, "Hill_bulk_and_shear_moduli_GPa": {"r²SCAN+rVV10": [216, 111], "r²SCAN": [210, 108], "PBEsol": [210, 104], "LDA": [227, 111], "HSE06": [210, 110]}, "gap_eV": {"r²SCAN+rVV10": 4.52, "r²SCAN": 4.52, "PBEsol": 3.97, "LDA": 3.97, "HSE06": 5.61}, "lattice_constants_A": {"r²SCAN+rVV10": [5.24, 5.035, 5.066], "r²SCAN": [5.255, 5.047, 5.081], "PBEsol": [5.231, 5.031, 5.059], "LDA": [5.186, 4.993, 5.017], "HSE06": [5.245, 5.042, 5.075]}, "what_explains_them_in_r²SCAN+rVV10": {"volume_per_cation_site_A3": 33.42, "density_g_per_cm3": 7.966, "by_element": {"Sc": {"coordination": 6.9, "bond_A": 2.152, "bader_charge_e": 2.11, "mean_born_charge_e": 3.9, "shift_against_O_pm_per_MV_per_cm": 0.88, "shift_against_O_pm_per_percent_of_strain": -1.4}, "Hf": {"coordination": 6.8, "bond_A": 2.13, "bader_charge_e": 2.72, "mean_born_charge_e": 5.22, "shift_against_O_pm_per_MV_per_cm": 0.73, "shift_against_O_pm_per_percent_of_strain": -0.97}, "Zr": {"coordination": 6.7, "bond_A": 2.143, "bader_charge_e": 2.69, "mean_born_charge_e": 5.31, "shift_against_O_pm_per_MV_per_cm": 0.81, "shift_against_O_pm_per_percent_of_strain": -1.0}, "O": {"coordination": 3.4, "bond_A": 2.135, "bader_charge_e": -1.36, "mean_born_charge_e": -2.64}, "H": {"coordination": 3.0, "bond_A": 2.183, "bader_charge_e": -0.65, "mean_born_charge_e": -0.98, "shift_against_O_pm_per_MV_per_cm": -0.58, "shift_against_O_pm_per_percent_of_strain": 0.42}}, "largest_shear_stress_that_the_held_shape_leaves_GPa": 0.3, "anions'_mean_polar_shift_A": 0.282, "vacancies'_and_guest_anions'_sites": [{"what": "H", "bonded_sites": ["Hf", "Sc", "Zr"], "nearest_dopant_A": 2.0}, {"what": "H", "bonded_sites": ["Hf", "Sc", "Zr"], "nearest_dopant_A": 2.0}], "effective_polar_frequency_per_cm": 319, "ions'_part_of_the_permittivity_33": {"linear": 19.2, "between fields of ±1 MV/cm": 19.2}, "with_the_ions_clamped": {"e33_C_per_m2": 0.61, "C33_GPa": 431}, "ions'_part_of_e33_C_per_m2": {"linear": -1.96, "between strains of ±0.5%": -1.97}}}, "tetragonal (P4₂/nmc)": {"mean_static_permittivity": {"r²SCAN+rVV10": 54.5, "r²SCAN": 62.7, "PBEsol": 57.7, "LDA": 43.2, "HSE06": 55.9}, "static_permittivity's_principal_values": {"r²SCAN+rVV10": [18.2, 71.2, 74.1], "r²SCAN": [18.2, 76.2, 93.7], "PBEsol": [19.5, 75.9, 77.8], "LDA": [19.8, 53.2, 56.7], "HSE06": [18.4, 72.8, 76.3]}, "mean_optical_permittivity": {"r²SCAN+rVV10": 4.95, "r²SCAN": 4.91, "PBEsol": 5.4, "LDA": 5.44, "HSE06": 4.6}, "Hill_bulk_and_shear_moduli_GPa": {"r²SCAN+rVV10": [179, 66]}, "gap_eV": {"r²SCAN+rVV10": 4.36, "r²SCAN": 4.39, "PBEsol": 3.8, "LDA": 3.75, "HSE06": 5.4}, "lattice_constants_A": {"r²SCAN+rVV10": [5.176, 5.058, 5.058], "r²SCAN": [5.205, 5.072, 5.072], "PBEsol": [5.159, 5.051, 5.051], "LDA": [5.093, 5.01, 5.011], "HSE06": [5.184, 5.062, 5.062]}, "share_of_Hf_and_Zr_with_eight_bonds_of_those_that_vacancies_allow": {"r²SCAN+rVV10": 1.0, "r²SCAN": 0.9, "PBEsol": 1.0, "LDA": 1.0, "HSE06": 0.97}, "what_explains_them_in_r²SCAN+rVV10": {"volume_per_cation_site_A3": 33.11, "density_g_per_cm3": 8.04, "by_element": {"Sc": {"coordination": 6.5, "bond_A": 2.144, "bader_charge_e": 2.12, "mean_born_charge_e": 3.97, "shift_against_O_pm_per_MV_per_cm": 2.87}, "Hf": {"coordination": 6.5, "bond_A": 2.135, "bader_charge_e": 2.74, "mean_born_charge_e": 5.3, "shift_against_O_pm_per_MV_per_cm": 3.07}, "Zr": {"coordination": 6.8, "bond_A": 2.153, "bader_charge_e": 2.69, "mean_born_charge_e": 5.36, "shift_against_O_pm_per_MV_per_cm": 2.47}, "O": {"coordination": 3.4, "bond_A": 2.145, "bader_charge_e": -1.36, "mean_born_charge_e": -2.68}, "H": {"coordination": 2.5, "bond_A": 2.097, "bader_charge_e": -0.62, "mean_born_charge_e": -0.94, "shift_against_O_pm_per_MV_per_cm": -0.95}}, "largest_shear_stress_that_the_held_shape_leaves_GPa": 0.6, "anions'_mean_tetragonal_shift_along_a_b_c_A": [0.26, 0.0, 0.01], "vacancies'_and_guest_anions'_sites": [{"what": "H", "bonded_sites": ["Hf", "Sc", "Zr", "Zr"], "nearest_dopant_A": 2.1}, {"what": "H", "bonded_sites": ["Sc", "Zr", "Zr", "Zr"], "nearest_dopant_A": 2.4}], "effective_polar_frequency_per_cm": 191, "ions'_part_of_the_permittivity_33": {"linear": 68.5, "between fields of ±1 MV/cm": 68.4}}}, "monoclinic (P2₁/c)": {"mean_static_permittivity": {"r²SCAN+rVV10": 18.0, "r²SCAN": 18.3, "PBEsol": 18.8, "LDA": 17.9, "HSE06": 17.6}, "static_permittivity's_principal_values": {"r²SCAN+rVV10": [15.0, 18.8, 20.0], "r²SCAN": [15.4, 19.1, 20.4], "PBEsol": [15.8, 19.6, 21.1], "LDA": [15.0, 18.7, 20.1], "HSE06": [15.1, 18.3, 19.5]}, "mean_optical_permittivity": {"r²SCAN+rVV10": 4.72, "r²SCAN": 4.69, "PBEsol": 5.12, "LDA": 5.13, "HSE06": 4.38}, "Hill_bulk_and_shear_moduli_GPa": {"r²SCAN+rVV10": [194, 96]}, "gap_eV": {"r²SCAN+rVV10": 4.37, "r²SCAN": 4.38, "PBEsol": 3.82, "LDA": 3.81, "HSE06": 5.53}, "lattice_constants_A": {"r²SCAN+rVV10": [5.283, 5.116, 5.189], "r²SCAN": [5.311, 5.137, 5.187], "PBEsol": [5.283, 5.116, 5.178], "LDA": [5.232, 5.072, 5.143], "HSE06": [5.306, 5.14, 5.174]}, "what_explains_them_in_r²SCAN+rVV10": {"angles_deg": [90.0, 90.0, 99.4], "volume_per_cation_site_A3": 34.59, "density_g_per_cm3": 7.696, "by_element": {"Sc": {"coordination": 6.8, "bond_A": 2.146, "bader_charge_e": 2.11, "mean_born_charge_e": 3.9, "shift_against_O_pm_per_MV_per_cm": 0.6}, "Hf": {"coordination": 6.8, "bond_A": 2.125, "bader_charge_e": 2.72, "mean_born_charge_e": 5.15, "shift_against_O_pm_per_MV_per_cm": 0.51}, "Zr": {"coordination": 6.7, "bond_A": 2.136, "bader_charge_e": 2.68, "mean_born_charge_e": 5.22, "shift_against_O_pm_per_MV_per_cm": 0.53}, "O": {"coordination": 3.5, "bond_A": 2.132, "bader_charge_e": -1.35, "mean_born_charge_e": -2.6}, "H": {"coordination": 2.9, "bond_A": 2.136, "bader_charge_e": -0.63, "mean_born_charge_e": -0.91, "shift_against_O_pm_per_MV_per_cm": -0.04}}, "vacancies'_and_guest_anions'_sites": [{"what": "H", "bonded_sites": ["Hf", "Sc", "Zr"], "nearest_dopant_A": 2.0}, {"what": "H", "bonded_sites": ["Hf", "Sc", "Zr"], "nearest_dopant_A": 2.0}], "effective_polar_frequency_per_cm": 360, "ions'_part_of_the_permittivity_33": {"linear": 14.0, "between fields of ±1 MV/cm": 14.0}}}}, "changes": {"from": "Hf0.5Zr0.5O2, stress-free", "the polar phase's mean static permittivity": {"r²SCAN+rVV10": -0.4, "r²SCAN": -0.5, "PBEsol": -0.5, "LDA": -0.4, "HSE06": -0.5, "methods_agree_on_the_sign": "yes"}, "the polar phase's e33, in C/m²": {"r²SCAN+rVV10": 0.17, "r²SCAN": 0.17, "PBEsol": 0.15, "LDA": 0.14, "HSE06": 0.17, "methods_agree_on_the_sign": "yes"}, "the polar phase's d33 with its plane clamped, in pm/V": {"r²SCAN+rVV10": 0.4, "r²SCAN": 0.41, "PBEsol": 0.35, "LDA": 0.36, "HSE06": 0.38, "methods_agree_on_the_sign": "yes"}, "the tetragonal phase's mean static permittivity": {"r²SCAN+rVV10": -5.7, "r²SCAN": -14.6, "PBEsol": -5.7, "LDA": -3.0, "HSE06": -7.0, "methods_agree_on_the_sign": "yes"}, "the monoclinic phase's mean static permittivity": {"r²SCAN+rVV10": -0.5, "r²SCAN": -0.5, "PBEsol": -0.6, "LDA": -0.6, "HSE06": -0.5, "methods_agree_on_the_sign": "yes"}}, "r²SCAN+rVV10_structure_of_the_polar_phase": {"cell_A": [[10.48, 0.0, 0.0], [0.0, 10.071, 0.0], [0.0, 0.0, 10.132]], "fractional_positions": {"Sc": "0.9793 0.9836 0.9946; 0.7701 0.4826 0.7452", "Hf": "0.9841 0.9904 0.5013; 0.0164 0.7605 0.2501; 0.9819 0.4925 0.5017; 0.0145 0.2578 0.7503; 0.7348 0.7576 0.4997; 0.7333 0.2594 0.5017; 0.5112 0.7603 0.7463; 0.5152 0.7597 0.2501; 0.4873 0.4917 0.9998; 0.4852 0.4903 0.5013; 0.5183 0.2608 0.7505; 0.2645 0.9899 0.2498; 0.2318 0.7602 0.0011; 0.2334 0.7585 0.4994; 0.2395 0.2614 0.9973", "Zr": "0.0143 0.7568 0.7509; 0.9830 0.4914 0.9973; 0.0144 0.2617 0.2556; 0.7671 0.9918 0.7494; 0.7686 0.9928 0.2502; 0.7363 0.7612 0.0063; 0.7659 0.4927 0.2511; 0.7366 0.2586 0.9999; 0.4836 0.9913 0.9986; 0.4846 0.9917 0.4999; 0.5161 0.2585 0.2505; 0.2622 0.9913 0.7519; 0.2660 0.4921 0.7492; 0.2663 0.4929 0.2486; 0.2343 0.2582 0.5000", "O": "0.8634 0.8530 0.8742; 0.8832 0.8540 0.6237; 0.8684 0.8550 0.3757; 0.8808 0.8501 0.1262; 0.9279 0.5909 0.8211; 0.8175 0.5903 0.5667; 0.9354 0.5898 0.3190; 0.8138 0.5871 0.0671; 0.8707 0.3493 0.8744; 0.8827 0.3531 0.6241; 0.8669 0.3549 0.3763; 0.8865 0.3554 0.1253; 0.9341 0.0878 0.8151; 0.8157 0.0883 0.5663; 0.9372 0.0889 0.3203; 0.8232 0.0923 0.0722; 0.6147 0.8842 0.8746; 0.6333 0.8913 0.6256; 0.6163 0.8931 0.3752; 0.6324 0.8964 0.1257; 0.5687 0.6582 0.5728; 0.6841 0.6623 0.3182; 0.5670 0.6607 0.0689; 0.6174 0.3949 0.8755; 0.6317 0.3924 0.6245; 0.6174 0.3952 0.3761; 0.6343 0.3944 0.1253; 0.6814 0.1576 0.8209; 0.5667 0.1593 0.5709; 0.6846 0.1609 0.3210; 0.5663 0.1588 0.0695; 0.3645 0.8537 0.8739; 0.3822 0.8538 0.6244; 0.3663 0.8539 0.3740; 0.3824 0.8555 0.1243; 0.4404 0.5896 0.8186; 0.3186 0.5905 0.5690; 0.4357 0.5900 0.3196; 0.3170 0.5893 0.0667; 0.3683 0.3556 0.8744; 0.3840 0.3543 0.6247; 0.3670 0.3568 0.3743; 0.3858 0.3558 0.1226; 0.4328 0.0901 0.8184; 0.3148 0.0883 0.5684; 0.4330 0.0886 0.3181; 0.3108 0.0900 0.0686; 0.1160 0.8907 0.8751; 0.1328 0.8938 0.6238; 0.1174 0.8954 0.3758; 0.1325 0.8946 0.1264; 0.1837 0.6577 0.8219; 0.0690 0.6584 0.5696; 0.1848 0.6618 0.3193; 0.0675 0.6578 0.0725; 0.1180 0.3930 0.8752; 0.1324 0.3942 0.6254; 0.1160 0.3967 0.3758; 0.1354 0.3840 0.1243; 0.1815 0.1598 0.8245; 0.0663 0.1595 0.5694; 0.1835 0.1609 0.3152", "H": "0.6816 0.6604 0.8207; 0.0685 0.1607 0.0703"}}, "run_times": ["one phase's search with PET-MAD, and its r²SCAN+rVV10 relaxations in our DFT code, 6 runs (96 atoms): 929 to 2,665 s each on 8 vCPUs (AMD EPYC, Intel Xeon).", "r²SCAN+rVV10 relaxations and responses to fields and strains, for 3 phases, in our DFT code (96 atoms): 3,252 s on 16 vCPUs (AMD EPYC).", "the phases relaxed again in r²SCAN, in our DFT code, with steps from PET-MAD (96 atoms): 440 s on 8 vCPUs (Intel Xeon).", "r²SCAN relaxations and responses to fields and strains, for 3 phases, in our DFT code (96 atoms): 3,162 s on 16 vCPUs (Intel Xeon Platinum 8488C).", "the phases relaxed again in PBEsol, in our DFT code, with steps from PET-MAD (96 atoms): 366 s on 8 vCPUs (Intel Xeon).", "PBEsol relaxations and responses to fields and strains, for 3 phases, in our DFT code (96 atoms): 1,077 s on 16 vCPUs (AMD EPYC).", "the phases relaxed again in LDA, in our DFT code, with steps from PET-MAD (96 atoms): 236 s on 8 vCPUs (Intel Xeon).", "LDA relaxations and responses to fields and strains, for 3 phases, in our DFT code (96 atoms): 1,691 s on 16 vCPUs (AMD EPYC 9755).", "HSE06 relaxations and responses to fields and strains, for 3 phases, in our DFT code (96 atoms): 462 s on one H100."]}